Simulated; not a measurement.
{"formula": "C6H12K2MnN8O16", "space_group": "P-1", "property": "electronic permittivity and Born charges", "method": {"name": "HSE06 perturbation theory, with the ions held, on the structure from r²SCAN+U+rVV10 (U = 1.7 eV on Mn), in its magnetic order", "program": "dft", "known_error": "In our tests of HSE06 on 15 magnetic insulators, beside four in which it gave no value or didn't finish, the electronic permittivity was typically 6% from the measured one, and no crystal's mean error was much over 10%, except in two compounds of Eu, whose values were 20 and 51% too high, but no tested crystal was molecular or hydrogen-bonded."}, "notes": ["The indices and the reflectance, at normal incidence, hold well below the gap and above the vibrations, and the polarisability is by Clausius and Mossotti's relation. A single permittivity is a mean over directions, and the single index and the reflectance follow from the mean electronic permittivity. The principal indices are listed lowest first, and the birefringence is their spread.", "Tensors have x along a and y in the plane of a and b, and a Born tensor is that of the atom at its site's listed position, with a row for each direction of the field. An element's sites are numbered in the structure's order.", "The structure's stability wasn't tested in HSE06.", "The remaining notes are on the crystal's structure and ground state.", "In our tests on oxides of divalent Mn or Ni, the gap in r²SCAN with a U was mostly too narrow, by up to 1.8 eV.", "r²SCAN+U+rVV10 can choose the wrong magnetic order, or give one to a crystal that really has none."], "caution": "Some of these results are doubtful; see the notes after them.", "values": {"electronic_permittivity": 2.76, "refractive_index": 1.66, "principal_refractive_indices": [1.432, 1.695, 1.835], "birefringence": 0.403, "reflectance_below_the_gap": 0.062, "electronic_polarisability_Å3_per_formula_unit": 40.7, "electronic_permittivity_tensor": [[2.57, -0.08, -0.64], [-0.08, 2.88, 0.03], [-0.64, 0.03, 2.84]], "born_charges_e": [{"site": "K", "mean": 1.36, "tensor": [[1.28, 0.01, -0.27], [-0.05, 1.19, 0], [-0.17, -0.04, 1.6]]}, {"site": "Mn", "mean": 2.31, "tensor": [[2.28, -0.28, 0.6], [-0.61, 3.42, -0.01], [0.08, 0.37, 1.22]]}, {"site": "C1", "mean": -0.76, "tensor": [[-0.6, 0.24, 0.95], [0.01, -0.39, 0.04], [0.86, -0.27, -1.28]]}, {"site": "C2", "mean": 1.31, "tensor": [[0.6, -0.04, -0.43], [-0.1, 2.39, -0.02], [-0.43, -0.25, 0.95]]}, {"site": "C3", "mean": -0.77, "tensor": [[-0.63, -0.19, 0.88], [0.27, -0.67, -0.43], [0.82, 0.21, -0.99]]}, {"site": "O1", "mean": -1.19, "tensor": [[-0.62, 0.7, 0.17], [0.26, -2.09, -0.09], [0.18, -0.75, -0.85]]}, {"site": "O2", "mean": -1.22, "tensor": [[-0.86, -0.47, 0.73], [-0.35, -1.12, 0.5], [0.68, 0.83, -1.69]]}, {"site": "O3", "mean": -1.34, "tensor": [[-1.31, -0.11, -0.29], [-0.03, -1.81, 0.17], [-0.11, 0.23, -0.9]]}, {"site": "O4", "mean": -1.06, "tensor": [[-0.76, -0.06, 0.18], [-0.02, -1.08, 0.12], [0.07, 0.06, -1.34]]}, {"site": "O5", "mean": -1.46, "tensor": [[-0.82, -0.02, 0.13], [0.09, -2.8, 0.16], [0.18, 0.27, -0.75]]}, {"site": "O6", "mean": -1.16, "tensor": [[-0.86, 0.7, 0.67], [0.44, -1.34, -0.54], [0.52, -0.83, -1.28]]}, {"site": "O7", "mean": -1.03, "tensor": [[-0.91, -0.65, 0.51], [-0.25, -1.17, 0.25], [0.5, 0.77, -1.02]]}, {"site": "O8", "mean": -1.28, "tensor": [[-1.03, 0.16, 0.03], [0.07, -1.78, -0.01], [0.02, -0.04, -1.03]]}, {"site": "N1", "mean": 2.19, "tensor": [[1.47, -0.39, -1.59], [0.02, 2.39, 0.2], [-1.49, 0.33, 2.7]]}, {"site": "N2", "mean": -0.5, "tensor": [[-0.57, -0.7, 0.27], [-0.48, -0.25, 0.68], [0.4, 0.86, -0.69]]}, {"site": "N3", "mean": -0.2, "tensor": [[-0.08, 0.83, -0.18], [0.45, -0.64, -0.72], [-0.22, -1.09, 0.12]]}, {"site": "N4", "mean": 2.12, "tensor": [[1.76, 0.01, -1.82], [-0.2, 1.98, 0.38], [-1.68, 0.04, 2.62]]}, {"site": "H1", "mean": 0.74, "tensor": [[0.44, 0.46, -0.14], [0.37, 1.35, -0.5], [-0.19, -0.48, 0.42]]}, {"site": "H2", "mean": 0.7, "tensor": [[0.9, -0.52, 0.25], [-0.51, 0.8, -0.13], [0.23, -0.16, 0.38]]}, {"site": "H3", "mean": 0.49, "tensor": [[0.29, 0.03, 0.01], [-0.04, 0.5, -0.16], [0.11, -0.11, 0.67]]}, {"site": "H4", "mean": 0.62, "tensor": [[0.35, 0.03, -0.31], [0.05, 0.43, -0.03], [-0.25, -0.01, 1.06]]}, {"site": "H5", "mean": 0.57, "tensor": [[0.58, 0.32, -0.02], [0.41, 0.8, -0.15], [-0.07, -0.13, 0.33]]}, {"site": "H6", "mean": 0.73, "tensor": [[0.25, -0.21, -0.02], [-0.08, 1.58, 0.31], [-0.01, 0.37, 0.36]]}]}, "structure": {"cell": {"a": 7.233, "b": 8.001, "c": 8.282, "alpha": 85.65, "beta": 79.15, "gamma": 78.51}, "sites": [["K", "2i", 0.0307, 0.2472, 0.4701], ["Mn", "1a", 0, 0, 0], ["C", "2i", 0.1901, 0.5818, 0.0248], ["C", "2i", 0.2874, 0.6847, 0.9], ["C", "2i", 0.4127, 0.5522, 0.8051], ["O", "2i", -0.0036, 0.2081, 0.8141], ["O", "2i", 0.0036, 0.4724, 0.7361], ["O", "2i", 0.1507, 0.1215, 0.1432], ["O", "2i", 0.2416, 0.9398, 0.5316], ["O", "2i", 0.2648, 0.8462, 0.8814], ["O", "2i", 0.3407, 0.5625, 0.3922], ["O", "2i", 0.412, 0.2859, 0.3716], ["O", "2i", 0.4658, 0.934, 0.2252], ["N", "2i", 0.0586, 0.6333, 0.1619], ["N", "2i", 0.2544, 0.412, 0.0002], ["N", "2i", 0.3873, 0.3953, 0.8686], ["N", "2i", 0.4399, 0.4321, 0.3273], ["H", "2i", 0.1889, 0.231, 0.0965], ["H", "2i", 0.27, 0.0454, 0.1669], ["H", "2i", 0.3034, 0.9021, 0.6252], ["H", "2i", 0.3446, 0.9262, 0.4356], ["H", "2i", 0.4371, -0.0039, 0.81], ["H", "2i", 0.5204, 0.8151, 0.1926]], "relaxed_in": "r²SCAN+U+rVV10 (U = 1.7 eV on Mn)", "starting_structure": "a measured one from the Crystallography Open Database"}, "ground_state": {"method": "r²SCAN+U+rVV10", "program": "dft", "energy_above_hull_meV_per_atom": 414, "magnetic_order": "ferromagnetic", "kind_of_order_is_decided_in_this_method": false}, "notes_on_the_results": {"notes": ["Where the gap without exact exchange is narrow or closed, as it is here, HSE06's electronic permittivity can be far off.", "The remaining notes are on the crystal's structure and ground state.", "The magnetic order is undecided, since the lowest states are too close to rank with confidence. The spins lie 7.2 Å or more apart and hardly couple, so they would be paramagnetic at all but the lowest temperatures.", "The gap depends on the order: in r²SCAN+U+rVV10 and on the same k-points, another state, with opposed spins and no net moment, has a gap that is 0.07 eV wider."]}, "run_times": {"this_property": ["HSE06 single point (45 atoms, 3×3×3 k-mesh, spin-polarised): 47 s on 16 vCPUs (AMD EPYC).", "HSE06 DFPT permittivity and Born charges with their ground state (45 atoms, 3×3×3 k-mesh, further k-points of its own for the field's response, spin-polarised): 9.7 min on 32 vCPUs (AMD EPYC).", "Together these used 5.4 vCPU-hours."]}}